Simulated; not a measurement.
{"formula": "BiAsO4", "space_group": "P2_1/c", "property": "lattice thermal conductivity", "of": {"temperature_K": 600}, "method": {"name": "the phonons' Boltzmann equation with three-phonon, four-phonon and isotope scattering, and wave-like tunnelling between branches, on forces from r²SCAN", "program": "The DFT code, phono3py 4.13 and FourPhonon 1.3, with our own scripts for the force constants", "known_error": "In our tests near 300 K, some in PBEsol, crystals that were too anharmonic for this method or had imaginary modes came out at 0.3 to 4 times the measured value."}, "notes": ["Wavevectors q are in the reciprocal axes of the conventional cell.", "The vibrations are calculated without spin–orbit coupling, which can shift them with such heavy atoms.", "The remaining notes are on the crystal's structure and ground state.", "With spin–orbit coupling a gap in r²SCAN is usually too narrow, so it needn't be nearer the real one than the gap without."], "caution": "Some of these results are doubtful; see the notes after them.", "values": {"conductivity_W_per_m_K": null}, "structure": {"cell": {"a": 6.744, "b": 7.206, "c": 8.301, "beta": 126.66}, "sites": [["Bi", "4e", 0.1971, 0.1323, 0.2824], ["As", "4e", 0.3137, 0.6636, 0.202], ["O", "4e", 0.1347, 0.6433, 0.6124], ["O", "4e", 0.1629, 0.5035, 0.2372], ["O", "4e", 0.3599, 0.6018, 0.0267], ["O", "4e", 0.3878, 0.2076, 0.1084]], "relaxed_in": "r²SCAN", "starting_structure": "a measured one from the Crystallography Open Database"}, "ground_state": {"method": "r²SCAN", "program": "dft", "energy_above_hull_meV_per_atom": 0, "magnetic_order": "none"}, "notes_on_the_results": {"notes": ["The conductivity isn't settled, since at 600 K the calculated widths of its phonons are on average 9.5% of their frequencies, and we trust this perturbation theory only up to 8%. The fitted force constants give no imaginary phonon.", "The solution itself came to 1.00 W/(m K), as a mean over directions. That and the figures below may be far off, and count as no values. In our tests, crystals that were too anharmonic mostly came out at 0.4 to 0.9 times their measured conductivities, but CuI at 4 times. The force constants were fitted to the forces in 70 randomly displaced supercells, with Born charges found by perturbation theory with r²SCAN.", "By direction, the solution came to 1.16 W/(m K) along a, 0.88 along b and 1.12 along c, and its principal values are 0.88, 0.91 and 1.20. The lowest lies along b.", "The heat capacity is 2.82 MJ/(m³ K). In displacements as large as classical thermal motion's, the cubic forces are 21% of the harmonic ones. The strongest bonds set that figure, which says little of a loosely held atom. Over all the modes, most of which carry little heat, the phonons' widths are on average 9.5% of their frequencies. Four-phonon collisions make 23% of the scattering of those that carry the heat.", "Half of the heat is carried by phonons below 51 cm⁻¹, and nine tenths below 423, in a spectrum that reaches 894 and whose widest gap runs from 505 to 733. Half is carried by free paths of over 1.3 nm, in modes that hold 1.5% of the heat capacity. Half is carried by phonons that are faster than 1.8 km/s, and half by those that live longer than 1.00 ps. These medians follow whichever modes still carry the heat, so more scattering can raise them.", "By frequency, in steps of 100 cm⁻¹ from zero, the shares of the heat are 64, 12, 5, 8, 5, 0, 0 and 2%, with 4% above 800. By branch, counted from the lowest at each wavevector, the first 6 carry 21, 17, 13, 1, 1 and 2%, and the other 66 together 45%.", "These are the 8 modes with the largest shares of the heat on this mesh of 245 wavevectors, each with its number of equivalent wavevectors, its frequency, speed and lifetime, and their joint share: branch 3 at q = (1/7, 0, 0), ×2, 40 cm⁻¹, 4.4 km/s, 4.5 ps, 4.3%; branch 1 at q = (0, 1/7, 0), ×2, 15 cm⁻¹, 2.2 km/s, 22 ps, 3.8%; branch 3 at q = (1/7, 0, −1/5), ×2, 42 cm⁻¹, 4.5 km/s, 2.6 ps, 2.5%; branch 1 at q = (0, 0, 1/5), ×2, 21 cm⁻¹, 2.0 km/s, 13 ps, 2.5%; branch 1 at q = (1/7, 0, 0), ×2, 19 cm⁻¹, 2.0 km/s, 11 ps, 2.1%; branch 2 at q = (1/7, 0, −1/5), ×2, 23 cm⁻¹, 2.8 km/s, 5.7 ps, 2.1%; branch 1 at q = (1/7, 0, −1/5), ×2, 22 cm⁻¹, 2.4 km/s, 6.0 ps, 1.7%; branch 2 at q = (1/7, 1/7, −1/5), ×4, 29 cm⁻¹, 2.4 km/s, 3.7 ps, 1.6%. The modes nearest Γ also stand for the longer waves that the mesh misses, so their shares, and those of the lowest frequencies, depend on the mesh. The four-phonon rates are sampled at random, so the lifetime and share of a mode that is scattered mostly that way can be far off.", "It would be 16% higher without four-phonon scattering, the same with one isotope of each element, and the same by relaxation times, which treat every collision as resisting the flow. Tunnelling between modes gives 57% of it, or 0.57 W/(m K), which is left out of the shares of the heat above. Our own correction for the longest sound waves, which phono3py's mesh samples poorly, gives 6% of the conductivity. In grains of 100 nm, whose walls scatter every phonon, it is 0.97 W/(m K), or 97% as much. Of the heat in those grains, tunnelling aside, half is carried below 63 cm⁻¹ and nine tenths below 450, and the lowest three branches carry 47%. With the bulk crystal's tunnelling, the conductivity within such a grain is 1.13 W/(m K) along a, 0.85 along b and 1.09 along c. Tunnelling isn't calculated again for the mean values without four-phonon scattering, with one isotope of each element and in grains, but is held at 0.57 W/(m K).", "By the fitted force constants, the lowest optical mode at Γ is 51 cm⁻¹, with 94% of its kinetic energy on Bi; and the lowest mode of the waves that double the cell, at q = (0, 1/2, 1/2), is 41 cm⁻¹, with 92% of its kinetic energy on Bi.", "At 600 K its phonons are strongly damped. Heat then also shifts their frequencies, which is left out, and can change the value by a third or more.", "A separate calculation of its harmonic spectrum, by frozen waves, found no imaginary mode at its own wavevectors.", "The remaining notes are on the crystal's structure and ground state.", "Without spin–orbit coupling, a wide gap in r²SCAN of an oxide of Bi is typically within about 10% of the measured edge of absorption."]}, "run_times": {"this_property": ["Drawing of randomly displaced supercells: 3 s on 4 vCPUs (Intel Xeon).", "r²SCAN single point, 74 runs: from 9 s (72 atoms, 4 k-points) to 46 s (120 atoms, 2×2×2 k-mesh) on 16 vCPUs, summing to 26 min.", "r²SCAN DFPT permittivity and Born charges with their ground state (24 atoms, 36 k-points, further k-points of its own for the field's response): 29 s on 16 vCPUs (AMD EPYC).", "phono3py and FourPhonon, phonon Boltzmann transport with three-phonon scattering and randomly sampled four-phonon processes, after a fit of force constants to given forces (24 atoms, 245 three-phonon q-points): 7.3 min on 16 vCPUs (AMD EPYC).", "Together these used 8.9 vCPU-hours."]}}